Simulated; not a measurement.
{"formula": "CaPdTe", "space_group": "P6_3mc", "property": "electric field gradients and quadrupole couplings", "method": {"name": "r²SCAN", "program": "our DFT code", "known_error": "In our tests on 74 crystals, 83 quadrupole couplings of various elements lay typically 10% from the measured ones, and within 25% four times in five, though small ones can be far off."}, "notes": ["The gradients are for atoms at rest. Vzz is the tensor's principal value of largest size. A coupling is the size of eQVzz/h, for the isotope's tabulated quadrupole moment Q (Stone, IAEA, INDC(NDS)-0833, 2021).", "Spin–orbit coupling is left out, which can move the gradients at and beside Te. In our tests it moved some heavy elements' by next to nothing, and Bi's in Bi₂Se₃ by over half.", "The gradient at Pd is what is left of large parts that cancel. In our repeats of gradients over 0.3 × 10²¹ V/m² that passed our other checks, our DFT code's and VASP's sizes differed by over a quarter at 3 of 36 sites of Pd and 12 of 55 of Pt."], "caution": "Some of these results are doubtful; see the notes after them.", "values": {"sites": {"Ca": {"Vzz_1e21_V_per_m2": 0.24, "asymmetry": 0.0, "Vzz_axis": "along c", "isotope": "43Ca", "quadrupole_coupling_size_MHz": 0.235, "highest_NQR_line_MHz": 0.05}, "Pd": {"Vzz_1e21_V_per_m2": 12.2, "asymmetry": 0.0, "isotope": "105Pd", "quadrupole_coupling_size_MHz": 194, "highest_NQR_line_MHz": 58.3}, "Te": {"Vzz_1e21_V_per_m2": -16.9, "asymmetry": 0.0}}}, "structure": {"cell": {"a": 4.58, "c": 7.958}, "sites": [["Ca", "2a", 0, 0, 0], ["Pd", "2b", "1/3", "2/3", 0.2454], ["Te", "2b", "1/3", "2/3", 0.752]], "relaxed_in": "r²SCAN", "starting_structure": "a calculated one from the Alexandria database"}, "ground_state": {"method": "r²SCAN", "program": "our DFT code", "energy_above_hull_meV_per_atom": 79, "magnetic_order": "none"}, "notes_on_the_results": {"notes": ["At Pd and Te, a coarser mesh of k-points may change the gradient by up to a quarter, or by 0.04 × 10²¹ V/m² where it is small.", "The remaining notes are on the crystal's structure and ground state.", "The ground state's bands, in r²SCAN, touch or overlap only slightly, and that functional can close a real gap."]}, "run_times": {"this_property": ["Our DFT code, r²SCAN single point with electric field gradients (6 atoms, 3,564 k-points): 12 s on 16 vCPUs (AMD EPYC).", "Our DFT code, r²SCAN single point with electric field gradients (6 atoms, 1,568 k-points): 30 s on 4 vCPUs (Intel Xeon).", "Together these used 5.2 vCPU-minutes."]}}